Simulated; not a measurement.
{"formula": "Pd5Cu6Zn", "space_group": "Immm", "property": "plasma frequency and Fermi velocity", "method": {"name": "r²SCAN", "program": "The DFT code and BoltzTraP2 26.3.1", "known_error": "In our tests on 28 metals, its plasma frequencies missed the measured ones by 13% in the median and were mostly too high, most of all in the magnets Fe and FeSn, at 1.7 and 2.6 times the measured."}, "notes": ["BoltzTraP2 interpolated the bands from 4246 irreducible k-points. The sums over the Fermi surface are at 300 K, without spin–orbit coupling. The plasma frequency is Drude's, unscreened. All electrons are taken to have one mean free path λ, which isn't calculated. Correlations that make electrons heavier are left out."], "values": {"plasma_frequency_eV": 5.5, "rms_fermi_velocity_1e5_m_per_s": 7.21, "resistivity_times_mean_free_path_1e-16_ohm_m2": 12.4, "lowest_plasma_frequency_eV": 5.19, "highest_plasma_frequency_eV": 5.91, "resistivity_times_mean_free_path_along_best_axis_1e-16_ohm_m2": 10.9, "resistivity_times_mean_free_path_along_worst_axis_1e-16_ohm_m2": 13.6}, "structure": {"cell": {"a": 3.862, "b": 7.059, "c": 11.559}, "sites": [["Pd", "2a", 0, 0, 0], ["Pd", "4i", 0, 0, 0.3436], ["Pd", "4j", 0.5, 0, 0.1708], ["Cu", "4h", 0, 0.2571, 0.5], ["Cu", "8l", 0, 0.2472, 0.1669], ["Zn", "2d", 0.5, 0, 0.5]], "relaxed_in": "r²SCAN", "starting_structure": "a calculated one from the Alexandria database"}, "ground_state": {"method": "r²SCAN", "program": "dft", "energy_above_hull_meV_per_atom": 52, "magnetic_order": "none"}, "notes_on_the_results": {"notes": ["The plasma frequency is 5.91 eV along a, 5.38 along b and 5.19 along c, with a root mean square of 5.50. On their own k-mesh, these sums have 0.29 states per eV and atom at the Fermi level.", "The resistivity times λ is 10.9 × 10⁻¹⁶ Ω m² along a, 12.9 along b and 13.6 along c, with a harmonic mean of 12.4."]}, "run_times": {"this_property": ["r²SCAN single point with band energies, 16 runs (12 atoms, 300 k-points): from 14 s (bands at 320 k-points) to 1.8 min (bands at 708 k-points) on 16 vCPUs, summing to 12 min.", "BoltzTraP2, band interpolation and Boltzmann transport, 4 runs (12 atoms, 7 bands): from 9 s (93 irreducible k-points) to 17 s (1,513 irreducible k-points) on 4 vCPUs (AMD EPYC), summing to 47 s.", "BoltzTraP2, band interpolation and Boltzmann transport (12 atoms, 7 bands, 4,246 irreducible k-points): 63 s on 32 vCPUs (Intel Xeon).", "Together these used 3.7 vCPU-hours."]}}